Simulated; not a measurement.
{"formula": "Ca5(BO3)3F", "space_group": "Cm", "property": "effective masses", "method": {"name": "r²SCAN without spin–orbit coupling or phonons, as the bare bands' conductivity masses, averaged over each edge's carriers at 300 K", "program": "The DFT code and BoltzTraP2 26.3.1"}, "notes": ["A carrier's mass is the harmonic mean over directions.", "The distance to the next band is the least at one k-point, among the states within 0.1 eV of the edge.", "The remaining notes are on the crystal's structure and ground state.", "The gap in r²SCAN is typically 20 to 30% too narrow, by our tests."], "caution": "Some of these results are doubtful; see the notes after them.", "structure": {"cell": {"a": 8.122, "b": 16.041, "c": 3.534, "beta": 100.77}, "sites": [["Ca", "2a", 0, 0, 0], ["Ca", "4b", 0.1121, 0.3823, 0.2932], ["Ca", "4b", 0.2351, 0.1783, 0.6358], ["B", "2a", 0.3542, 0, 0.6757], ["B", "4b", 0.4194, 0.304, 0.0494], ["O", "2a", 0.1823, 0, 0.587], ["O", "4b", 0.057, 0.1453, 0.0601], ["O", "4b", 0.264, 0.3272, 0.8474], ["O", "4b", 0.4321, 0.2282, 0.2367], ["O", "4b", 0.4413, 0.0742, 0.721], ["F", "2a", 0.7952, 0, 0.3927]], "relaxed_in": "r²SCAN", "starting_structure": "a measured one from the Crystallography Open Database"}, "values": {"electron_mass_mₑ": 0.62, "electron_masses_by_direction_mₑ": {"at 7° from c": 0.49, "along b": 0.7, "at 7° from the normal to the bc plane": 0.71}, "electron_density_of_states_mass_mₑ": 0.61, "effective_density_of_conduction_states_at_300_K_per_cm3": 1.2e+19, "conduction_bottom_at": "Γ", "distance_to_the_next_conduction_band_eV": 0.99, "hole_mass_mₑ": 3.8, "hole_masses_by_direction_mₑ": {"at 26° from the normal to the bc plane": 2.0, "along b": 4.3, "at 26° from c": 25}, "hole_density_of_states_mass_mₑ": 5.3, "effective_density_of_valence_states_at_300_K_per_cm3": 3.1e+20, "valence_top_at": "Γ", "distance_to_the_next_valence_band_eV": 0.16}, "ground_state": {"method": "r²SCAN", "program": "dft", "energy_above_hull_meV_per_atom": 4, "magnetic_order": "none"}, "notes_on_the_results": {"on_the_method": {"known_error": "We have no test on bands as narrow as its holes', whose masses depend strongly on the functional, and whose real carriers often hop as small polarons, while in our tests the electrons' masses of 12 semiconductors were 8% off HSE06's."}}, "run_times": {"this_property": ["r²SCAN single point with band energies, 5 runs (18 atoms, 48 k-points): from 14 s (bands at 78 k-points) to 29 s (bands at 320 k-points) on 16 vCPUs (AMD EPYC), summing to 1.8 min.", "BoltzTraP2, band interpolation and Boltzmann transport (18 atoms, 4 bands, 510 irreducible k-points): 5 s on 4 vCPUs (Intel Xeon).", "Together these used 29 vCPU-minutes."]}}